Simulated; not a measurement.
{"formula": "TiNb2Rh3", "space_group": "Cmmm", "property": "Bader charges", "method": {"name": "r²SCAN, with Bader's analysis of the density", "program": "our DFT code", "known_error": "In our tests on over 100 crystals, our DFT code's and VASP's mean charges of an element differed by 0.01 e in the median, and by about 0.3 e at most, in perchlorates, where our DFT code's match a calculation with all the electrons."}, "notes": ["Sites are numbered by element in the order of the structure's list, and are given only where an element's atoms differ by 0.05 e or more.", "A Bader charge is not an oxidation state: in a salt it's usually smaller, and in an alloy it also counts how the atoms share the space.", "Our own script averages the atoms' charges, and gives any maximum of the density on a bond between two like atoms of a non-metal or metalloid to those atoms.", "Electrons between the atoms, as in an electride, count as an atom's unless the density has a maximum there."], "values": {"mean_charges_e": {"Ti": 1.44, "Nb": 1.06, "Rh": -1.19}, "charges_of_unlike_sites_e": {"Nb1": 1.2, "Nb2": 1.01, "Nb3": 1.01}, "mean_basin_volumes_Å3": {"Ti": 9.2, "Nb": 14.0, "Rh": 18.4}}, "structure": {"cell": {"a": 4.108, "b": 12.331, "c": 7.299}, "sites": [["Ti", "4i", 0, 0.3314, 0], ["Nb", "2a", 0, 0, 0], ["Nb", "2d", 0, 0, 0.5], ["Nb", "4j", 0, 0.3334, 0.5], ["Rh", "4l", 0, 0.5, 0.2313], ["Rh", "8n", 0, 0.1674, 0.2287]], "relaxed_in": "r²SCAN", "starting_structure": "a calculated one from the Alexandria database"}, "ground_state": {"method": "r²SCAN", "program": "our DFT code", "energy_above_hull_meV_per_atom": 49, "magnetic_order": "none"}, "run_times": {"this_property": ["Our DFT code, r²SCAN single point with Bader charges (12 atoms, 480 k-points): 91 s on 4 vCPUs (Intel Xeon)."]}}